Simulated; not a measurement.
{"formula": "La3ScSi2", "space_group": "Immm", "property": "optical response and colour of a metal", "method": {"name": "r²SCAN", "program": "dft", "known_error": "In our tests on 21 metals, its reflectance near 633 nm missed the measured one by 4 percentage points in the median, but by 19 to 28 in copper, TiN and AuAl₂, and in an earlier test by 38 in VN."}, "notes": ["The spectrum is that of independent particles, without local fields or spin–orbit coupling. The free electrons' damping isn't calculated, but taken as 0.1 eV. The transitions between bands are smeared by 0.1 eV, and their lifetimes, which would smooth peaks and dips, are left out.", "A reflectance is a flat surface's at normal incidence, and the colour is that of its mirror reflection in daylight. They and ε are means over polarisations. The film is free-standing and has that mean ε, and the sunlight is AM1.5G. The sphere is far smaller than the wavelength, and a value for a range is a mean over photon energy.", "These are the figures of the magnetic order that is given, and can change much with that order. The plasma energy and colour can be far off if the moments are false. r²SCAN misplaces the f levels of La, so the transitions from or to them are unreliable.", "The lowest plasmon is taken as the first energy at which ε₁ rises through zero with an ε₂ under 2, or under 5 if that zero is sharp. The strongest peak of energy loss can lie far higher. Over 8 eV ε₁ often grazes zero, so the plasmon can be many eV wide, and another zero could have counted. Its energy hasn't been tested against measurement."], "caution": "The crystal's structure or ground state is in some doubt; see the notes after the results.", "structure": {"cell": {"a": 4.361, "b": 4.675, "c": 16.45}, "sites": [["La", "2a", 0, 0, 0], ["La", "4j", 0.5, 0, 0.1806], ["Sc", "2c", 0.5, 0.5, 0], ["Si", "4j", 0.5, 0, 0.3739]], "relaxed_in": "r²SCAN", "starting_structure": "a calculated one from the Alexandria database"}, "values": {"unscreened_plasma_energy_of_free_electrons_eV": 2.31, "least_unscreened_plasma_energy_over_polarisations_eV": 1.78, "polarisation_of_plasmon_and_onset": "along a", "lowest_plasmon_eV": 13.04, "interband_onset_eV": null, "reflectance_percent": {"450 nm": 46, "550 nm": 48, "633 nm": 52, "650 nm": 52}, "permittivity_at_633_nm": {"ε1": 0.57, "ε2": 19}, "interband_ε2": {"0.5 eV": 42, "0.75 eV": 32, "1 eV": 25, "1.25 eV": 22, "1.5 eV": 21, "2 eV": 18, "3 eV": 13, "5 eV": 6.5}, "colour_CIELAB": {"L*": 75, "a*": 3, "b*": 3, "C*": 4}, "sunlight_absorbed_by_an_opaque_piece_percent": 48, "daylight_through_a_10_nm_film_percent": 29, "width_of_hyperbolic_range_eV": 0.0, "absorption_of_a_small_sphere_in_water_um2_per_um3": {"400 to 700 nm": 17, "700 to 1350 nm": 5.8}, "mean_interband_ε2_from_800_to_2500_nm": 28}, "ground_state": {"method": "r²SCAN", "program": "dft", "energy_above_hull_meV_per_atom": 73, "magnetic_order": "ferromagnetic"}, "notes_on_the_results": {"notes": ["The free electrons' plasma energy is 2.31 eV (2.8 along a, 2.3 along b and 1.8 along c). The plasmon is given for light polarised along a, where the crystal conducts best. That polarisation's ε₁ first rises through zero at 1.13 eV, but with an ε₂ of 18 that is too damped to count as a plasmon. The lowest zero that is sharp, or has little loss, is the plasmon at 13.04 eV.", "For light polarised along a, the ε₂ of the transitions between bands is already over 1 at 0.3 eV, the lowest energy that is looked at, so no onset is given. A clear window, in which it stays under 1 just above the plasmon, is looked for only where the plasmon lies under 5 eV.", "At 633 nm, by axis, ε is 1.5 + 16i along a, 2.7 + 19i along b and −2.5 + 20i along c. Depending on the polarisation, it reflects 49% along a, 51% along b and 56% along c, a contrast of 8 points by the unrounded values.", "The absorption of a small sphere of it in water has no strong, clear peak between 0.5 and 5 eV, but rises to 65 μm² per μm³ by 5 eV. The sphere's plasmon needs ε₁ near −3.5 and a small ε₂.", "From 2.34 eV to 3.41 eV, ε₁ is negative for one polarisation and positive for another, and that is the widest of several such stretches. But to count as hyperbolic it has to be larger in size than ε₂ in both, and no such range is 0.05 eV wide. Within that stretch it comes nearest at 3.00 eV, where ε is 2.0 + 11i along a, −0.69 + 14i along b and −2.4 + 14i along c.", "The remaining notes are on the crystal's structure and ground state.", "DFT often gives a metal weak moments that the real one lacks, so this one's may not be real."]}, "run_times": {"this_property": ["r²SCAN single point with independent-particle optics (6 atoms, 576 k-points, 117 bands, k·p interpolation between the k-points, spin-polarised): 79 s on 16 vCPUs (AMD EPYC)."]}}